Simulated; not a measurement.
{"formula": "Ni2Si", "space_group": "Pnma", "property": "dilute substitutional solute", "of": {"solute": "Zr"}, "method": {"name": "r²SCAN supercell, relaxed in a fixed cell and corrected for its strain", "program": "dft", "known_error": "In pure non-magnetic metals, plain r²SCAN missed 22 measured heats of solution by 0.13 eV on average and up to 0.5, 32 changes of volume by 0.6 Å³ and up to 3.8, with transition metals' the worst, and 18 bindings with a vacancy by 0.07 eV and up to 0.2, and all three heats at saturation were 0.3 to 0.7 eV too high; no compound was checked."}, "notes": ["One atom of Zr took the place of one of Si or Ni in a supercell of 72 atoms that repeats every 9.3 Å, and the atoms were relaxed in the fixed cell. Each of three unlike sites was calculated.", "No site between the atoms was calculated. Each relaxation kept its starting symmetry, so a lower form with less would have been missed. Zero-point motion and the entropy of vibrations are left out.", "An element's sites are numbered in the order in which the structure lists them."], "structure": {"cell": {"a": 4.935, "b": 3.698, "c": 7.006}, "sites": [["Ni", "4c", 0.042, 0.25, 0.2058], ["Ni", "4c", 0.1707, 0.25, 0.56], ["Si", "4c", 0.2102, 0.25, 0.8857]], "relaxed_in": "r²SCAN", "starting_structure": "a measured one from the Crystallography Open Database"}, "values": {"replaces": "Si", "heat_of_solution_from_its_element_eV": -0.02, "chemical_potential_of_the_replaced_atom_for_that_heat_from_its_element_eV": -1.27, "heat_of_solution_at_saturation_eV": 1.88, "change_of_volume_Å3_per_solute_atom": 10.4}, "ground_state": {"method": "r²SCAN", "program": "dft", "energy_above_hull_meV_per_atom": 0, "magnetic_order": "none"}, "notes_on_the_results": {"notes": ["Its heat of solution on Si is −0.02 eV, counted from ω-Zr (space group P6/mmm, lower in r²SCAN than its usual form). That is for the growth of the host that favours the solute most, with a chemical potential, counted from the element at 0 K, of −1.27 eV for Si, in equilibrium with solid Ni₃Si from the Materials Project. It would be 0.23 eV on Ni1 and 1.01 eV on Ni2, in the growth that favours each. At saturation the heat on Si is 1.88 eV, with chemical potentials, counted from the elements at 0 K, of −1.90 eV for Zr and −1.27 eV for Si, in equilibrium with solid Zr₆Ni₁₆Si₇ from the Materials Project and solid Ni₃Si from the Materials Project. The higher that is, the less dissolves.", "Relaxing moves the nearest atoms: 10 Ni by 0.04 to 0.26 Å outwards. By the cell's stress and the host's bulk modulus, each atom of Zr would swell the crystal by 10.4 Å³, or 98% of a mean atom's volume. For the fixed cell's strain, 0.07 eV has been taken off its energy there. For so large a misfit, larger cells changed the heats by up to 0.2 eV in our tests. The Zr has next to no moment."]}, "run_times": {"this_property": ["Choice of a supercell: 2 s on 16 vCPUs (Intel Xeon).", "r²SCAN single point, 9 runs: from 42 s (12 atoms, 1,152 k-points) to 8.6 min (72 atoms, 192 k-points) on 16 vCPUs, summing to 30 min.", "r²SCAN relaxation in a fixed cell, 6 runs (72 atoms, 24 k-points): from 1.7 min (5 steps) to 2.6 min (6 steps) on 16 vCPUs (AMD EPYC), summing to 13 min.", "Together these used 11 vCPU-hours.", "Its runs, timed or not, include those on the perfect crystal, but not any shared ones behind its elements' energies and its competing phases."]}}